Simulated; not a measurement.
{"series": "Core levels after adsorption of the compounds MF4 on bare Ir(111)", "what_changes": "the central atom M", "about": "These values are gathered from the members' own records, and the series may have further members that aren't given here. A pair of members is compared in the methods that have both. The methods disagree on it if two put it in opposite orders, each by more than any stated margin, and it's otherwise too close to tell if one is within that margin. Signs are counted likewise. A percentage is null where the mean size is within the margin. Agreement between methods doesn't show that they're right.", "quantities": [{"quantity": "shift of the named atom's line from the free molecule's, in eV", "methods_and_checks": ["Plane-wave PAW DFT in VASP 6.6.1, as the difference of total energies with and without a core hole, corrected on a surface for the hole's periodic images. Each functional takes the same structure, which r²SCAN+rVV10 in our DFT code relaxed, mostly from a learned potential's proposal. Each element's binding energies are tied to one measured line, so the functionals' agreement on their size shows little, and it's their changes between members that test them. The runs have a frozen core, and on our test molecules r²SCAN's 2p shifts of Al, Si, P and S were on average 6 to 7% larger than all-electron PySCF's, by up to 0.6 eV, and some metals' were off by as large a share or more. A small shift whose initial- and final-state parts nearly cancel can be off by a larger one. A member with unlike atoms of an element gives the sort that its note names. Unless the quantity names an element, that atom can be of another element from one member to the next, as the one that binds comes first. Outside metals each face has its own zero, its vacuum level, so a change of binding energy between faces includes that of their potentials, and spectra wouldn't show it as it stands. Members can differ in their site and coverage, and their own records have the known errors."], "members": [{"member": "SF4", "note": "2p3/2 of S in SF4, bonded to 4 F, and to Ir of the surface; counted from free SF4's S bonded to 4 F; its sort is unchecked against measurements", "r²SCAN": -3.43, "RPBE": -3.5, "PBEsol": -3.31}, {"member": "TiF4", "note": "2p3/2 of Ti in TiF4, bonded to 4 F, and to Ir of the surface; counted from free TiF4's Ti bonded to 4 F; its own record has a doubt; its sort is unchecked against measurements. The runs have no spin, and for such a Ti cases with and without spin compare poorly.", "RPBE": -5.59, "PBEsol": -5.35}]}, {"quantity": "F 1s binding energy from the Fermi level, in eV", "methods_and_checks": ["Plane-wave PAW DFT in VASP 6.6.1, as the difference of total energies with and without a core hole, corrected on a surface for the hole's periodic images. Each functional takes the same structure, which r²SCAN+rVV10 in our DFT code relaxed, mostly from a learned potential's proposal. Each element's binding energies are tied to one measured line, so the functionals' agreement on their size shows little, and it's their changes between members that test them. The runs have a frozen core, and on our test molecules r²SCAN's 2p shifts of Al, Si, P and S were on average 6 to 7% larger than all-electron PySCF's, by up to 0.6 eV, and some metals' were off by as large a share or more. A small shift whose initial- and final-state parts nearly cancel can be off by a larger one. A member with unlike atoms of an element gives the sort that its note names. Unless the quantity names an element, that atom can be of another element from one member to the next, as the one that binds comes first. Outside metals each face has its own zero, its vacuum level, so a change of binding energy between faces includes that of their potentials, and spectra wouldn't show it as it stands. Members can differ in their site and coverage, and their own records have the known errors."], "members": [{"member": "SF4", "note": "1s of F in SF4, bonded to S; the mean of 2 at 684.75 and 2 at 686.42 in r²SCAN; its sort is unchecked against measurements", "r²SCAN": 685.58, "RPBE": 685.44, "PBEsol": 685.48}, {"member": "TiF4", "note": "1s of F in TiF4, bonded to Ti, and to Ir of the surface; its sort is unchecked against measurements", "r²SCAN": 683.39, "RPBE": 683.37, "PBEsol": 683.47}], "agreement": {"margin": 0.1, "all methods": {"on_each_member's_sign": {"agree": 2, "disagree": 0}, "on_each_pair's_order": {"agree": 1, "disagree": 0}}, "RPBE against r²SCAN": {"on_each_member's_sign": {"agree": 2, "disagree": 0}, "on_each_pair's_order": {"agree": 1, "disagree": 0}, "mean_difference": -0.08, "mean_absolute_difference_as_percent_of_the_mean_size": 0.0, "mean_absolute_difference_in_changes_between_members_as_percent_of_their_mean_size": 5.5}, "PBEsol against r²SCAN": {"on_each_member's_sign": {"agree": 2, "disagree": 0}, "on_each_pair's_order": {"agree": 1, "disagree": 0}, "mean_difference": -0.01, "mean_absolute_difference_as_percent_of_the_mean_size": 0.0, "mean_absolute_difference_in_changes_between_members_as_percent_of_their_mean_size": 8.2}}}, {"quantity": "shift from the substrate's own line, of a surface atom that the species has changed, in eV", "methods_and_checks": ["Plane-wave PAW DFT in VASP 6.6.1, as the difference of total energies with and without a core hole, corrected on a surface for the hole's periodic images. Each functional takes the same structure, which r²SCAN+rVV10 in our DFT code relaxed, mostly from a learned potential's proposal. Each element's binding energies are tied to one measured line, so the functionals' agreement on their size shows little, and it's their changes between members that test them. The runs have a frozen core, and on our test molecules r²SCAN's 2p shifts of Al, Si, P and S were on average 6 to 7% larger than all-electron PySCF's, by up to 0.6 eV, and some metals' were off by as large a share or more. A small shift whose initial- and final-state parts nearly cancel can be off by a larger one. A member with unlike atoms of an element gives the sort that its note names. Unless the quantity names an element, that atom can be of another element from one member to the next, as the one that binds comes first. Outside metals each face has its own zero, its vacuum level, so a change of binding energy between faces includes that of their potentials, and spectra wouldn't show it as it stands. Members can differ in their site and coverage, and their own records have the known errors."], "members": [{"member": "SF4", "note": "4f7/2 of surface Ir bonded to 9 Ir, and to S of the species; its sort is unchecked against measurements", "r²SCAN": 0.01, "RPBE": -0.03, "PBEsol": -0.03}, {"member": "TiF4", "note": "4f7/2 of surface Ir bonded to 9 Ir, and to F of the species; its sort is unchecked against measurements", "r²SCAN": -0.12, "RPBE": -0.13, "PBEsol": -0.12}], "agreement": {"margin": 0.1, "all methods": {"on_each_member's_sign": {"agree": 1, "disagree": 0, "too_close_to_tell": 1}, "on_each_pair's_order": {"agree": 0, "disagree": 0, "too_close_to_tell": 1}}, "RPBE against r²SCAN": {"on_each_member's_sign": {"agree": 1, "disagree": 0, "too_close_to_tell": 1}, "on_each_pair's_order": {"agree": 0, "disagree": 0, "too_close_to_tell": 1}, "mean_difference": -0.025, "mean_absolute_difference_as_percent_of_the_mean_size": null, "mean_absolute_difference_in_changes_between_members_as_percent_of_their_mean_size": 23.1}, "PBEsol against r²SCAN": {"on_each_member's_sign": {"agree": 1, "disagree": 0, "too_close_to_tell": 1}, "on_each_pair's_order": {"agree": 0, "disagree": 0, "too_close_to_tell": 1}, "mean_difference": -0.02, "mean_absolute_difference_as_percent_of_the_mean_size": null, "mean_absolute_difference_in_changes_between_members_as_percent_of_their_mean_size": 30.8}}}]}